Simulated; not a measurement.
{"formula": "BaSr2Al2As4", "space_group": "C2/m", "property": "Bader charges", "method": {"name": "r²SCAN+rVV10, with Bader's analysis of the density", "program": "our DFT code", "known_error": "In our tests on over 100 crystals, our DFT code's and VASP's mean charges of an element differed by 0.01 e in the median, and by about 0.3 e at most, in perchlorates, where our DFT code's match a calculation with all the electrons."}, "notes": ["Sites are numbered by element in the order of the structure's list, and are given only where an element's atoms differ by 0.05 e or more.", "A Bader charge is not an oxidation state: in a salt it's usually smaller, and in an alloy it also counts how the atoms share the space.", "Our own script averages the atoms' charges, and gives any maximum of the density on a bond between two like atoms of a non-metal or metalloid to those atoms."], "caution": "The crystal's structure or ground state is in some doubt; see the notes after the results.", "values": {"mean_charges_e": {"Ba": 1.33, "Sr": 1.44, "Al": 1.95, "As": -2.03}, "charges_of_unlike_sites_e": {"As1": -2.09, "As2": -1.96}, "mean_basin_volumes_Å3": {"Ba": 27.8, "Sr": 22.0, "Al": 8.1, "As": 43.5}}, "structure": {"cell": {"a": 17.068, "b": 4.123, "c": 8.622, "beta": 120.14}, "sites": [["Ba", "2a", 0, 0, 0], ["Sr", "4i", 0.115, 0, 0.6494], ["Al", "4i", 0.3287, 0, 0.6212], ["As", "4i", 0.2243, 0, 0.2807], ["As", "4i", 0.4831, 0, 0.6907]], "relaxed_in": "r²SCAN+rVV10", "starting_structure": "a calculated one from the Alexandria database"}, "ground_state": {"method": "r²SCAN+rVV10", "program": "our DFT code", "energy_above_hull_meV_per_atom": 112, "magnetic_order": "none"}, "notes_on_the_results": {"notes": ["The remaining notes are on the crystal's structure and ground state.", "At its size, the gap in r²SCAN+rVV10 is typically 20 to 40% too narrow, by our tests, and can be under half the real one."]}, "run_times": {"this_property": ["Our DFT code, r²SCAN+rVV10 single point with Bader charges (9 atoms, 160 k-points): 33 s on 4 vCPUs (Intel Xeon)."]}}